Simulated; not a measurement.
{"series": "On fluorinated bixbyite In₂O₃(111), with 3.4 F per nm², one In atom takes 2 of an anionic ligand in exchange for the surface's halide", "what_changes": "the ligand", "about": "These values are gathered from the members' own records, and the series may have further members that aren't given here. A pair of members is compared in the methods that have both. The methods disagree on it if two put it in opposite orders, each by more than any stated margin, and it's otherwise too close to tell if one is within that margin. Signs are counted likewise. A percentage is null where the mean size is within the margin. Agreement between methods doesn't show that they're right.", "quantities": [{"quantity": "the energy to take up the last ligand from its acid, in eV", "methods_and_checks": ["A model of a step in thermal atomic layer etching. Materials and reagents are varied systematically, so this pair needn't be a known or workable etch. Each value is the energy of its equation's right side less the left, so a large positive one is a very unfavourable step. What isn't in square brackets is a gas. Each gas is the one written molecule, though some would condense or form dimers, as those of Al and Ga do strongly. Plane-wave PAW DFT, with no zero-point terms. Learned potentials proposed the structures, r²SCAN+rVV10 converged them, and any other method is a single point on those. RPBE has no dispersion term, so can put a state that dispersion binds, as it does a large adsorbed molecule, far too high. This sort missed our check against the temperatures at which chlorosilanes and TiCl₄ begin to etch fluoride powders, which tests only an order. Over 17 cases, the energy of an atom's whole removal from one flat face in r²SCAN+rVV10 put 28 of 38 like pairs (74%) in the measured order, where the mark was 75% and chance gives 50%. Those cases rest on seven slabs, and no other ligand or sort of surface was tested. With two or more ligands on the atom, one search alone can miss a far lower form. "], "members": [{"member": "Br", "note": "[In with 1 Br] + HBr → [In with 2 Br] + HF. By a learned potential, the surface with 2 Br on its In atom and 2 F fewer is metastable by about 0.7 eV.", "r²SCAN+rVV10": -0.44, "HSE06-D3(BJ)": -0.71, "rev-vdW-DF2": -0.42, "RPBE": -0.19, "ωB97M-V": -0.49}, {"member": "CH₃", "note": "[In with 1 CH₃] + CH₄ → [In with 2 CH₃] + HF. With 2 CH₃, the In atom has moved 6.3 Å from its site, and is already partly removed. By a learned potential, the surface with 2 CH₃ on its In atom and 2 F fewer is metastable by about 3.6 eV.", "r²SCAN+rVV10": 3.39, "HSE06-D3(BJ)": 2.92, "rev-vdW-DF2": 2.79, "RPBE": 2.08, "ωB97M-V": 3.36}, {"member": "CH₃COO", "note": "[In with 1 CH₃COO] + CH₃COOH → [In with 2 CH₃COO] + HF. By a learned potential, the surface with 2 CH₃COO on its In atom and 2 F fewer is metastable by about 0.5 eV.", "r²SCAN+rVV10": -0.12, "HSE06-D3(BJ)": -0.18, "rev-vdW-DF2": 0.0, "RPBE": 0.6, "ωB97M-V": -0.19}, {"member": "Cl", "note": "[In with 1 Cl] + HCl → [In with 2 Cl] + HF. By a learned potential, the surface with 2 Cl on its In atom and 2 F fewer is metastable by about 0.5 eV.", "r²SCAN+rVV10": -0.31, "HSE06-D3(BJ)": -0.52, "rev-vdW-DF2": -0.31, "RPBE": -0.11, "ωB97M-V": -0.36}, {"member": "C₂H₅", "note": "No reliable value was found."}, {"member": "H", "note": "[In with 1 H] + H₂ → [In with 2 H] + HF. By a learned potential, the surface with 2 H on its In atom and 2 F fewer is metastable by about 2.6 eV.", "r²SCAN+rVV10": 1.67, "HSE06-D3(BJ)": 1.38, "rev-vdW-DF2": 1.47, "RPBE": 1.27, "ωB97M-V": 1.61}, {"member": "HCOO", "note": "[In with 1 HCOO] + HCOOH → [In with 2 HCOO] + HF. By a learned potential, the surface with 2 HCOO on its In atom and 2 F fewer is metastable by about 1.1 eV.", "r²SCAN+rVV10": 0.0, "HSE06-D3(BJ)": -0.05, "rev-vdW-DF2": 0.11, "RPBE": 0.56, "ωB97M-V": -0.06}, {"member": "I", "note": "[In with 1 I] + HI → [In with 2 I] + HF. By a learned potential, the surface with 2 I on its In atom and 2 F fewer is metastable by about 1.0 eV.", "r²SCAN+rVV10": -0.37, "HSE06-D3(BJ)": -0.75, "rev-vdW-DF2": -0.37, "RPBE": -0.08, "ωB97M-V": -0.43}, {"member": "Me₂amd", "note": "[In with 1 Me₂amd] + H(Me₂amd) → [In with 2 Me₂amd] + HF. With 2 Me₂amd, 1 of the surface's own F has gone to a new site, and that state's energy includes this, on which the methods can differ much. Me₂amd is N,N'-dimethylacetamidinate. By a learned potential, the surface with 2 Me₂amd on its In atom and 2 F fewer is metastable by about 1.2 eV.", "r²SCAN+rVV10": 0.57, "HSE06-D3(BJ)": 0.28, "rev-vdW-DF2": 0.66, "RPBE": 1.99, "ωB97M-V": 0.42}, {"member": "NH₂", "note": "[In with 1 NH₂] + NH₃ → [In with 2 NH₂] + HF.", "r²SCAN+rVV10": 0.84, "HSE06-D3(BJ)": 0.66, "rev-vdW-DF2": 0.73, "RPBE": 0.86, "ωB97M-V": 0.78}, {"member": "NMe₂", "note": "[In with 1 NMe₂] + HNMe₂ → [In with 2 NMe₂] + HF. NMe₂ is dimethylamide. By a learned potential, the surface with 2 NMe₂ on its In atom and 2 F fewer is metastable by about 0.9 eV.", "r²SCAN+rVV10": 1.18, "HSE06-D3(BJ)": 1.02, "rev-vdW-DF2": 1.1, "RPBE": 1.79, "ωB97M-V": 1.12}, {"member": "OCH₃", "note": "[In with 1 OCH₃] + CH₃OH → [In with 2 OCH₃] + HF.", "r²SCAN+rVV10": 0.14, "HSE06-D3(BJ)": 0.08, "rev-vdW-DF2": 0.08, "RPBE": 0.4, "ωB97M-V": 0.11}, {"member": "OH", "note": "[In with 1 OH] + H₂O → [In with 2 OH] + HF.", "r²SCAN+rVV10": 0.21, "HSE06-D3(BJ)": 0.16, "rev-vdW-DF2": 0.17, "RPBE": 0.28, "ωB97M-V": 0.18}, {"member": "OiPr", "note": "[In with 1 OiPr] + iPrOH → [In with 2 OiPr] + HF. OiPr is isopropoxide.", "r²SCAN+rVV10": 0.0, "HSE06-D3(BJ)": -0.08, "rev-vdW-DF2": 0.01, "RPBE": 0.8, "ωB97M-V": -0.07}, {"member": "acac", "note": "[In with 1 acac] + Hacac → [In with 2 acac] + HF. With 1 acac, 1 of the surface's own F has gone to a new site, and that state's energy includes this, on which the methods can differ much. With 2 acac, 2 of the surface's own F have gone to new sites, and that state's energy includes this, on which the methods can differ much. acac is acetylacetonate. By a learned potential, the surface with 2 acac on its In atom and 2 F fewer is metastable by about 0.6 eV.", "r²SCAN+rVV10": 0.22, "HSE06-D3(BJ)": 0.09, "rev-vdW-DF2": 0.42, "RPBE": 1.58, "ωB97M-V": 0.08}, {"member": "dmae", "note": "[In with 1 dmae] + Hdmae → [In with 2 dmae] + HF. With 2 dmae, 2 of the surface's own F have gone to new sites, and that state's energy includes this, on which the methods can differ much. dmae is 2-dimethylaminoethoxide. By a learned potential, the surface with 2 dmae on its In atom and 2 F fewer is metastable by about 0.2 eV.", "r²SCAN+rVV10": -0.39, "HSE06-D3(BJ)": -0.49, "rev-vdW-DF2": -0.17, "RPBE": 1.23, "ωB97M-V": -0.46}, {"member": "hfac", "note": "[In with 1 hfac] + Hhfac → [In with 2 hfac] + HF. With 1 hfac, 1 of the surface's own F has gone to a new site, and that state's energy includes this, on which the methods can differ much. With 2 hfac, 2 of the surface's own F have gone to new sites, and that state's energy includes this, on which the methods can differ much. hfac is hexafluoroacetylacetonate. By a learned potential, the surface with 2 hfac on its In atom and 2 F fewer is metastable by about 1.5 eV.", "r²SCAN+rVV10": 0.4, "HSE06-D3(BJ)": 0.49, "rev-vdW-DF2": 0.72, "RPBE": 2.21, "ωB97M-V": 0.32}, {"member": "tfac", "note": "[In with 1 tfac] + Htfac → [In with 2 tfac] + HF. With 1 tfac, 1 of the surface's own F has gone to a new site, and that state's energy includes this, on which the methods can differ much. With 2 tfac, 2 of the surface's own F have gone to new sites, and that state's energy includes this, on which the methods can differ much. tfac is trifluoroacetylacetonate. By a learned potential, the surface with 2 tfac on its In atom and 2 F fewer is metastable by about 1.1 eV.", "r²SCAN+rVV10": 0.26, "HSE06-D3(BJ)": 0.21, "RPBE": 1.82, "ωB97M-V": 0.14}]}, {"quantity": "the energy for the atom to leave with its ligands, in eV", "methods_and_checks": ["A model of a step in thermal atomic layer etching. Materials and reagents are varied systematically, so this pair needn't be a known or workable etch. Each value is the energy of its equation's right side less the left, so a large positive one is a very unfavourable step. What isn't in square brackets is a gas. Each gas is the one written molecule, though some would condense or form dimers, as those of Al and Ga do strongly. Plane-wave PAW DFT, with no zero-point terms. Learned potentials proposed the structures, r²SCAN+rVV10 converged them, and any other method is a single point on those. RPBE has no dispersion term, so can put a state that dispersion binds, as it does a large adsorbed molecule, far too high. This sort missed our check against the temperatures at which chlorosilanes and TiCl₄ begin to etch fluoride powders, which tests only an order. Over 17 cases, the energy of an atom's whole removal from one flat face in r²SCAN+rVV10 put 28 of 38 like pairs (74%) in the measured order, where the mark was 75% and chance gives 50%. Those cases rest on seven slabs, and no other ligand or sort of surface was tested. With two or more ligands on the atom, one search alone can miss a far lower form. "], "members": [{"member": "Br", "note": "[In with 2 Br] → [vacancy] + InFBr₂. By a learned potential, the surface with 2 Br on its In atom and 2 F fewer is metastable by about 0.7 eV.", "r²SCAN+rVV10": 5.94, "HSE06-D3(BJ)": 5.79, "rev-vdW-DF2": 4.85, "RPBE": 2.79, "ωB97M-V": 6.02}, {"member": "CH₃", "note": "[In with 2 CH₃] → [vacancy] + InF(CH₃)₂. With 2 CH₃, the In atom has moved 6.3 Å from its site, and is already partly removed. By a learned potential, the surface with 2 CH₃ on its In atom and 2 F fewer is metastable by about 3.6 eV.", "r²SCAN+rVV10": 2.53, "HSE06-D3(BJ)": 2.49, "rev-vdW-DF2": 2.06, "RPBE": 1.07, "ωB97M-V": 2.53}, {"member": "CH₃COO", "note": "[In with 2 CH₃COO] → [vacancy] + InF(CH₃COO)₂. By a learned potential, the surface with 2 CH₃COO on its In atom and 2 F fewer is metastable by about 0.5 eV.", "r²SCAN+rVV10": 5.75, "HSE06-D3(BJ)": 5.48, "rev-vdW-DF2": 4.57, "RPBE": 2.11, "ωB97M-V": 5.97}, {"member": "Cl", "note": "[In with 2 Cl] → [vacancy] + InFCl₂. By a learned potential, the surface with 2 Cl on its In atom and 2 F fewer is metastable by about 0.5 eV.", "r²SCAN+rVV10": 6.09, "HSE06-D3(BJ)": 5.84, "rev-vdW-DF2": 5.0, "RPBE": 3.02, "ωB97M-V": 6.16}, {"member": "C₂H₅", "note": "No reliable value was found."}, {"member": "H", "note": "[In with 2 H] → [vacancy] + InH₂F. By a learned potential, the surface with 2 H on its In atom and 2 F fewer is metastable by about 2.6 eV.", "r²SCAN+rVV10": 3.89, "HSE06-D3(BJ)": 3.64, "rev-vdW-DF2": 3.12, "RPBE": 1.81, "ωB97M-V": 3.82}, {"member": "HCOO", "note": "[In with 2 HCOO] → [vacancy] + InF(HCOO)₂. By a learned potential, the surface with 2 HCOO on its In atom and 2 F fewer is metastable by about 1.1 eV.", "r²SCAN+rVV10": 5.57, "HSE06-D3(BJ)": 5.29, "rev-vdW-DF2": 4.4, "RPBE": 2.14, "ωB97M-V": 5.78}, {"member": "I", "note": "[In with 2 I] → [vacancy] + InFI₂. By a learned potential, the surface with 2 I on its In atom and 2 F fewer is metastable by about 1.0 eV.", "r²SCAN+rVV10": 5.64, "HSE06-D3(BJ)": 5.66, "rev-vdW-DF2": 4.58, "RPBE": 2.41, "ωB97M-V": 5.75}, {"member": "Me₂amd", "note": "[In with 2 Me₂amd] → [vacancy] + InF(Me₂amd)₂. With 2 Me₂amd, 1 of the surface's own F has gone to a new site, and that state's energy includes this, on which the methods can differ much. By a learned potential, the surface with 2 Me₂amd on its In atom and 2 F fewer is metastable by about 1.2 eV.", "r²SCAN+rVV10": 5.14, "HSE06-D3(BJ)": 4.99, "rev-vdW-DF2": 3.96, "RPBE": 0.31, "ωB97M-V": 5.42}, {"member": "NH₂", "note": "[In with 2 NH₂] → [vacancy] + InF(NH₂)₂.", "r²SCAN+rVV10": 6.07, "HSE06-D3(BJ)": 5.78, "rev-vdW-DF2": 5.07, "RPBE": 3.28, "ωB97M-V": 6.13}, {"member": "NMe₂", "note": "[In with 2 NMe₂] → [vacancy] + InF(NMe₂)₂. By a learned potential, the surface with 2 NMe₂ on its In atom and 2 F fewer is metastable by about 0.9 eV.", "r²SCAN+rVV10": 5.63, "HSE06-D3(BJ)": 5.34, "rev-vdW-DF2": 4.56, "RPBE": 1.9, "ωB97M-V": 5.75}, {"member": "OCH₃", "note": "[In with 2 OCH₃] → [vacancy] + InF(OCH₃)₂.", "r²SCAN+rVV10": 7.07, "HSE06-D3(BJ)": 6.7, "rev-vdW-DF2": 6.01, "RPBE": 3.92, "ωB97M-V": 7.19}, {"member": "OH", "note": "[In with 2 OH] → [vacancy] + InF(OH)₂.", "r²SCAN+rVV10": 6.81, "HSE06-D3(BJ)": 6.38, "rev-vdW-DF2": 5.71, "RPBE": 3.9, "ωB97M-V": 6.88}, {"member": "OiPr", "note": "[In with 2 OiPr] → [vacancy] + InF(OiPr)₂.", "r²SCAN+rVV10": 7.26, "HSE06-D3(BJ)": 6.94, "rev-vdW-DF2": 6.1, "RPBE": 3.34, "ωB97M-V": 7.46}, {"member": "acac", "note": "[In with 2 acac] → [vacancy] + InF(acac)₂. With 2 acac, 2 of the surface's own F have gone to new sites, and that state's energy includes this, on which the methods can differ much. By a learned potential, the surface with 2 acac on its In atom and 2 F fewer is metastable by about 0.6 eV.", "r²SCAN+rVV10": 5.4, "HSE06-D3(BJ)": 5.2, "rev-vdW-DF2": 4.23, "RPBE": 0.87, "ωB97M-V": 5.6}, {"member": "dmae", "note": "[In with 2 dmae] → [vacancy] + InF(dmae)₂. With 2 dmae, 2 of the surface's own F have gone to new sites, and that state's energy includes this, on which the methods can differ much. By a learned potential, the surface with 2 dmae on its In atom and 2 F fewer is metastable by about 0.2 eV.", "r²SCAN+rVV10": 6.38, "HSE06-D3(BJ)": 6.14, "rev-vdW-DF2": 5.16, "RPBE": 1.76, "ωB97M-V": 6.58}, {"member": "hfac", "note": "[In with 2 hfac] → [vacancy] + InF(hfac)₂. With 2 hfac, 2 of the surface's own F have gone to new sites, and that state's energy includes this, on which the methods can differ much. By a learned potential, the surface with 2 hfac on its In atom and 2 F fewer is metastable by about 1.5 eV.", "r²SCAN+rVV10": 5.08, "HSE06-D3(BJ)": 4.57, "rev-vdW-DF2": 3.68, "RPBE": -0.09, "ωB97M-V": 5.23}, {"member": "tfac", "note": "[In with 2 tfac] → [vacancy] + InF(tfac)₂. With 2 tfac, 2 of the surface's own F have gone to new sites, and that state's energy includes this, on which the methods can differ much. By a learned potential, the surface with 2 tfac on its In atom and 2 F fewer is metastable by about 1.1 eV.", "r²SCAN+rVV10": 5.34, "HSE06-D3(BJ)": 5.01, "rev-vdW-DF2": 4.05, "ωB97M-V": 5.49}]}, {"quantity": "the energy of the whole removal from this site, in eV", "methods_and_checks": ["A model of a step in thermal atomic layer etching. Materials and reagents are varied systematically, so this pair needn't be a known or workable etch. Each value is the energy of its equation's right side less the left, so a large positive one is a very unfavourable step. What isn't in square brackets is a gas. Each gas is the one written molecule, though some would condense or form dimers, as those of Al and Ga do strongly. Plane-wave PAW DFT, with no zero-point terms. Learned potentials proposed the structures, r²SCAN+rVV10 converged them, and any other method is a single point on those. RPBE has no dispersion term, so can put a state that dispersion binds, as it does a large adsorbed molecule, far too high. This sort missed our check against the temperatures at which chlorosilanes and TiCl₄ begin to etch fluoride powders, which tests only an order. Over 17 cases, the energy of an atom's whole removal from one flat face in r²SCAN+rVV10 put 28 of 38 like pairs (74%) in the measured order, where the mark was 75% and chance gives 50%. Those cases rest on seven slabs, and no other ligand or sort of surface was tested. With two or more ligands on the atom, one search alone can miss a far lower form. "], "members": [{"member": "Br", "note": "[surface] + 2 HBr → [vacancy] + InFBr₂ + 2 HF.", "r²SCAN+rVV10": 4.93, "HSE06-D3(BJ)": 4.26, "rev-vdW-DF2": 3.89, "RPBE": 2.28, "ωB97M-V": 4.93}, {"member": "CH₃", "note": "[surface] + 2 CH₄ → [vacancy] + InF(CH₃)₂ + 2 HF.", "r²SCAN+rVV10": 8.01, "HSE06-D3(BJ)": 7.26, "rev-vdW-DF2": 6.75, "RPBE": 5.18, "ωB97M-V": 7.87}, {"member": "CH₃COO", "note": "[surface] + 2 CH₃COOH → [vacancy] + InF(CH₃COO)₂ + 2 HF.", "r²SCAN+rVV10": 5.44, "HSE06-D3(BJ)": 5.04, "rev-vdW-DF2": 4.5, "RPBE": 3.12, "ωB97M-V": 5.52}, {"member": "Cl", "note": "[surface] + 2 HCl → [vacancy] + InFCl₂ + 2 HF.", "r²SCAN+rVV10": 5.39, "HSE06-D3(BJ)": 4.75, "rev-vdW-DF2": 4.33, "RPBE": 2.72, "ωB97M-V": 5.37}, {"member": "C₂H₅", "note": "[surface] + 2 C₂H₆ → [vacancy] + InF(C₂H₅)₂ + 2 HF.", "r²SCAN+rVV10": 8.09, "HSE06-D3(BJ)": 7.39, "rev-vdW-DF2": 6.82, "RPBE": 5.36, "ωB97M-V": 8.02}, {"member": "H", "note": "[surface] + 2 H₂ → [vacancy] + InH₂F + 2 HF.", "r²SCAN+rVV10": 7.23, "HSE06-D3(BJ)": 6.4, "rev-vdW-DF2": 6.04, "RPBE": 4.34, "ωB97M-V": 7.03}, {"member": "HCOO", "note": "[surface] + 2 HCOOH → [vacancy] + InF(HCOO)₂ + 2 HF.", "r²SCAN+rVV10": 5.52, "HSE06-D3(BJ)": 5.13, "rev-vdW-DF2": 4.58, "RPBE": 3.18, "ωB97M-V": 5.61}, {"member": "I", "note": "[surface] + 2 HI → [vacancy] + InFI₂ + 2 HF.", "r²SCAN+rVV10": 4.64, "HSE06-D3(BJ)": 3.94, "rev-vdW-DF2": 3.61, "RPBE": 2.01, "ωB97M-V": 4.66}, {"member": "Me₂amd", "note": "[surface] + 2 H(Me₂amd) → [vacancy] + InF(Me₂amd)₂ + 2 HF.", "r²SCAN+rVV10": 5.81, "HSE06-D3(BJ)": 5.25, "rev-vdW-DF2": 4.8, "RPBE": 3.55, "ωB97M-V": 5.85}, {"member": "NH₂", "note": "[surface] + 2 NH₃ → [vacancy] + InF(NH₂)₂ + 2 HF.", "r²SCAN+rVV10": 7.52, "HSE06-D3(BJ)": 6.88, "rev-vdW-DF2": 6.3, "RPBE": 4.77, "ωB97M-V": 7.46}, {"member": "NMe₂", "note": "[surface] + 2 HNMe₂ → [vacancy] + InF(NMe₂)₂ + 2 HF.", "r²SCAN+rVV10": 7.61, "HSE06-D3(BJ)": 7.01, "rev-vdW-DF2": 6.37, "RPBE": 5.01, "ωB97M-V": 7.63}, {"member": "OCH₃", "note": "[surface] + 2 CH₃OH → [vacancy] + InF(OCH₃)₂ + 2 HF.", "r²SCAN+rVV10": 7.27, "HSE06-D3(BJ)": 6.76, "rev-vdW-DF2": 6.07, "RPBE": 4.57, "ωB97M-V": 7.32}, {"member": "OH", "note": "[surface] + 2 H₂O → [vacancy] + InF(OH)₂ + 2 HF.", "r²SCAN+rVV10": 7.16, "HSE06-D3(BJ)": 6.63, "rev-vdW-DF2": 5.98, "RPBE": 4.4, "ωB97M-V": 7.18}, {"member": "OiPr", "note": "[surface] + 2 iPrOH → [vacancy] + InF(OiPr)₂ + 2 HF.", "r²SCAN+rVV10": 7.06, "HSE06-D3(BJ)": 6.59, "rev-vdW-DF2": 5.91, "RPBE": 4.55, "ωB97M-V": 7.14}, {"member": "acac", "note": "[surface] + 2 Hacac → [vacancy] + InF(acac)₂ + 2 HF.", "r²SCAN+rVV10": 5.3, "HSE06-D3(BJ)": 4.87, "rev-vdW-DF2": 4.49, "RPBE": 3.19, "ωB97M-V": 5.26}, {"member": "dmae", "note": "[surface] + 2 Hdmae → [vacancy] + InF(dmae)₂ + 2 HF.", "r²SCAN+rVV10": 5.26, "HSE06-D3(BJ)": 4.91, "rev-vdW-DF2": 4.36, "RPBE": 3.42, "ωB97M-V": 5.33}, {"member": "hfac", "note": "[surface] + 2 Hhfac → [vacancy] + InF(hfac)₂ + 2 HF.", "r²SCAN+rVV10": 5.29, "HSE06-D3(BJ)": 4.88, "rev-vdW-DF2": 4.5, "RPBE": 3.2, "ωB97M-V": 5.31}, {"member": "tfac", "note": "[surface] + 2 Htfac → [vacancy] + InF(tfac)₂ + 2 HF.", "r²SCAN+rVV10": 5.33, "HSE06-D3(BJ)": 4.9, "rev-vdW-DF2": 4.54, "RPBE": 3.24, "ωB97M-V": 5.28}], "agreement": {"margin": 0.03, "all methods but RPBE": {"on_each_member's_sign": {"agree": 18, "disagree": 0}, "on_each_pair's_order": {"agree": 137, "disagree": 9, "too_close_to_tell": 7}}, "all methods": {"on_each_member's_sign": {"agree": 18, "disagree": 0}, "on_each_pair's_order": {"agree": 130, "disagree": 16, "too_close_to_tell": 7}}, "HSE06-D3(BJ) against r²SCAN+rVV10": {"on_each_member's_sign": {"agree": 18, "disagree": 0}, "on_each_pair's_order": {"agree": 141, "disagree": 7, "too_close_to_tell": 5}, "mean_difference": -0.556, "mean_absolute_difference_as_percent_of_the_mean_size": 8.9, "mean_absolute_difference_in_changes_between_members_as_percent_of_their_mean_size": 12.4}, "rev-vdW-DF2 against r²SCAN+rVV10": {"on_each_member's_sign": {"agree": 18, "disagree": 0}, "on_each_pair's_order": {"agree": 142, "disagree": 4, "too_close_to_tell": 7}, "mean_difference": -1.06, "mean_absolute_difference_as_percent_of_the_mean_size": 16.9, "mean_absolute_difference_in_changes_between_members_as_percent_of_their_mean_size": 14.5}, "ωB97M-V against r²SCAN+rVV10": {"on_each_member's_sign": {"agree": 18, "disagree": 0}, "on_each_pair's_order": {"agree": 145, "disagree": 4, "too_close_to_tell": 4}, "mean_difference": -0.005, "mean_absolute_difference_as_percent_of_the_mean_size": 0.9, "mean_absolute_difference_in_changes_between_members_as_percent_of_their_mean_size": 6.5}, "RPBE against r²SCAN+rVV10": {"on_each_member's_sign": {"agree": 18, "disagree": 0}, "on_each_pair's_order": {"agree": 132, "disagree": 15, "too_close_to_tell": 6}, "mean_difference": -2.49, "mean_absolute_difference_as_percent_of_the_mean_size": 39.7, "mean_absolute_difference_in_changes_between_members_as_percent_of_their_mean_size": 26.2}}}]}